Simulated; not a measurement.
{"step": "Ru(dmbd)(CO)3* → Ru(dmbd)(CO)2* + CO*", "covered_by": "NH*, 6 in the cell, or 3.8 a nm²", "abbreviations": {"dmbd": "2,3-dimethylbutadiene, C6H10"}, "face": "Ru(0001)", "about": "Part of a network of reactions for the thermal atomic layer deposition of Ru on itself. The slab was cut from the crystal at rev-vdW-DF2's lattice (a = 2.711, c = 4.276 Å), and is 6.4 Å thick, with its lowest 50% of atoms held. In rev-vdW-DF2's tests of this slab with Cl, CO and an adatom, a finer k-mesh than the energies' moved an energy of adsorption by up to 0.01 eV (0.5%), a wider cell (where the site was the same) by 0.01 eV (0.6%), and more held layers by 0.07 eV (3.3%), where the percentages are of those energies' mean size.", "method": "Plane-wave PAW DFT in our DFT code. rev-vdW-DF2 made the structures and vibrations, from starts that learned potentials proposed, and r²SCAN+rVV10, optB88-vdW and RPBE are single points on those structures. optB88-vdW is close kin to rev-vdW-DF2, so their agreement shows little. RPBE has no dispersion, so it binds large fragments too weakly, to the slab and to each other. A star marks what is adsorbed. Energies are electronic, with no zero-point energy unless they say so. PET-MAD ran with D3 dispersion. The slab is Ru100, with its lowest 50 atoms held, in a cell of 1.59 nm² by 25 Å, with a dipole correction. Its k-mesh is 2×2 shifted for structures and 3×3 shifted for energies, which are extrapolated from a Gaussian smearing of 0.2 eV. Each energy had a search for lower electronic states. rev-vdW-DF2's also tested for a magnet, and the other methods have spin only where it found one. In a bond or a structure the slab's atoms are marked (s) and the layer's (l), and z is from the slab's highest atom under the layer alone. Atoms count as bonded within 1.22 times the sum of their covalent radii plus 0.1 Å, and hollows of different stacking aren't told apart. Wavenumbers are with the slab held still, so by the reduced mass the stretch of a bond to one of its atoms is too low, by up to about half where that atom is much the lighter. The layer is held still too, so the stretch of a heavy atom's bond to one of its light atoms can be several times too low. The layer's copies are spectators, and whatever the equation names is added to them. Every structure has that same count, which stay whole on the slab but are arranged anew, and its energy is taken against the layer alone, as its own search arranged it, which needn't be the lowest way. What is added can squeeze the spectators into the rest of a small cell, which can cost more than on a wide face at this coverage. Only a metal atom that is added, bare or in a complex, may bond to spectators, and not if one of its ligands is their like. Any other bond to one counts as another species, and so as another step. Whether such a layer would form, or last at a process's temperature, isn't tested here. Each reactant and product is at its lowest found, in a cell of its own with the whole layer. But Ru(dmbd)(CO)3* was sought by landing the free molecule, so a lower form may lie behind a barrier. A path may pass through such a form, and the values still count from the given one.", "the_layer_alone_in_rev-vdW-DF2": {"copies_by_their_bonds": {"N to 3 Ru": 6}}, "search": "The learned potential PET-MAD began 18 scans and 40 guesses with the bonds half made, tried tops in 64 further arrangements of the spectators, and refined the lowest. DFT tried 3 of its lowest paths, and a lower one may exist. Moves between sites, of the spectators too, are taken to be faster than the step.", "known_errors": ["Against 15 barriers of small molecules on Ru, Rh, Ir and NiAl, derived from measurements (three are those of functionals that match molecular beams, one of them RPBE), the mean absolute error was 0.41 eV (46% of the mean size) in rev-vdW-DF2, 0.50 (55%) in r²SCAN+rVV10, 0.35 (39%) in optB88-vdW and 0.16 (18%) in RPBE. On average rev-vdW-DF2 put the 7 from the gas 0.56 eV (77%) too low, the 5 splittings on the surface 0.29 eV (31%) too low and the 3 recombinations 0.28 eV (22%) too high. In rev-vdW-DF2, 29 differences between them of over 0.2 eV (0.87 on average) were 58% off, and 86% had the right sign. So rev-vdW-DF2 missed our pass mark (0.2 eV and 25%, with differences under 50% off and 85% right in sign). RPBE met it. Trends between faces are barely tested. No measured case had a halogen, a precursor or a large ligand, or was on Mo or a silicide.", "In all 26 whole reactions that were checked against tabulated enthalpies (of metal halides, carbonyls and RuO₄), all four methods put the way from the gaseous precursor to the film too far uphill, by a mean 1.6 to 1.9 eV a molecule (47% to 57% of the mean size). Their spread doesn't show this error, and how it's shared among the steps is unknown.", "That check is of clean faces. Among spectators only two values were checked, water's binding among O on Ru and CO's barrier to burning among O on Rh (with 0.44 of a layer, against the measured 0.5), and the mean absolute error was 0.18 eV (20% of the mean size) in rev-vdW-DF2, 0.33 (37%) in r²SCAN+rVV10, 0.18 (21%) in optB88-vdW and 0.27 (30%) in RPBE. These are too few for a pass.", "A lower arrangement may exist. A fragment that is no step's reactant has seldom had such a start.", "Of 161 random states and tops on covered faces, a search twice as long from another seed found one lower by over 0.1 eV for 29 (18%), by 1.12 eV at most, and only a higher one for 25. It found one for 1 of the 2 that had none.", "In 14 random cases with no spin in the narrower cells, VASP's r²SCAN+rVV10 gave the saddles' heights over their two ends within 0.008 eV of this program's on average (1.0% of their mean size), and 0.04 eV at worst."], "outcome": "The top is a saddle that was converged on DFT's forces, with a negative curvature along its mode. DFT relaxations from its two sides gave the structures before and after it. Those could stop at 0.05 eV/Å, so either may be a shelf and no true minimum.", "top_above_the_reactants_eV": {"covered": {"rev-vdW-DF2": 0.27, "r²SCAN+rVV10": 0.29, "optB88-vdW": 0.24, "RPBE": 0.19, "range": "0.10 eV, 40% of their mean size (0.05 eV without RPBE)"}, "clean": {"rev-vdW-DF2": 0.2, "r²SCAN+rVV10": 0.17, "optB88-vdW": 0.27, "RPBE": -0.03}}, "top_above_the_free_molecule_eV": {"covered": {"rev-vdW-DF2": -2.86, "r²SCAN+rVV10": -3.43, "optB88-vdW": -2.75, "RPBE": 0.11, "range": "3.54 eV, 155% of their mean size (0.68 eV without RPBE)", "signs": "differ, but only by RPBE's"}, "clean": {"rev-vdW-DF2": -3.56, "r²SCAN+rVV10": -4.22, "optB88-vdW": -3.36, "RPBE": -0.95}}, "rise_of_the_top_from_the_clean_face_eV": {"rev-vdW-DF2": 0.71, "r²SCAN+rVV10": 0.79, "optB88-vdW": 0.61, "RPBE": 1.06, "range": "0.45 eV, 57% of their mean size (0.18 eV without RPBE)", "signs": "agree"}, "entrance": "PET-MAD pressed the molecule through the layer onto the slab and lifted it off in several ways, and DFT relaxed only the highest point of the lowest one or two, with the height of its centre held and springs that keep its bonds from stretching far, which can raise it. A point whose layer then moved by over 0.8 Å is passed over, so the easiest way in may be lower. It lay 3.5 Å from the slab, and at -0.37 eV against the free molecule in rev-vdW-DF2. So no clear barrier over the gas was seen, but the potential may hide one further in.", "rates": {"about": "By transition-state theory, at kT/h over the highest in free energy of the top and the two sides, with no tunnelling, diffusion or count of equivalent paths. Where two fragments meet, a constant is per site, and is to be multiplied by both coverages. The adsorbate's atoms vibrate harmonically on a rigid slab, with imaginary modes and those under 50 cm⁻¹ raised to that, which understates the entropy of what is loosely bound. They leave out the layer's own vibrations and the entropy of its arrangements. The products apart have no energy here, so no rise to them is counted.", "°C": [200, 300, 400], "forward": {"rev-vdW-DF2_zero_point_change_to_the_top_eV": -0.03, "rev-vdW-DF2_prefactor_over_the_top_at_300_°C_per_s": "1.1e+13", "log10_rate_constant_per_s": {"rev-vdW-DF2": [10.4, 10.9, 11.3], "r²SCAN+rVV10": [10.3, 10.8, 11.1], "optB88-vdW": [10.8, 11.2, 11.5], "RPBE": [11.3, 11.6, 11.9], "range": [1.0, 0.8, 0.8], "range_without_RPBE": [0.5, 0.4, 0.4]}}, "from_the_gas": {"about": "Of an ideal gas that is trapped at every collision, and then either leaves or takes this step, on 15 sites a nm². It assumes a free way to where the path begins, which may be a ready hole in the layer, so the real chance may be orders of magnitude lower.", "collisions_per_site_and_s_at_10_Pa": [4900.0, 4500.0, 4100.0], "log10_chance_per_collision_if_the_way_in_is_free": {"rev-vdW-DF2": [0.0, 0.0, 0.0], "r²SCAN+rVV10": [0.0, 0.0, 0.0], "optB88-vdW": [0.0, 0.0, 0.0], "RPBE": [-8.3, -8.2, -8.0], "range": [8.3, 8.2, 8.0], "range_without_RPBE": [0.0, 0.0, 0.0]}}}, "in_rev-vdW-DF2": {"apart": {"Ru(dmbd)(CO)3*": "Ru to 3 Ru; C to 1 Ru (×2); C to 3 Ru; C to 2 Ru; O to 1 Ru"}, "along_the_path": {"before": {"eV_against_the_top_on_the_structures_mesh": -0.19, "parting_Ru1–O19_Å": 2.26, "bonded": "Ru to 3 Ru; C to 1 Ru (×3); C to 3 Ru"}, "top": {"eV_against_the_top_on_the_structures_mesh": 0.0, "parting_Ru1–O19_Å": 2.86, "bonded": "Ru to 3 Ru; C to 1 Ru (×2); C to 2 Ru; C to 3 Ru"}, "after": {"eV_against_the_top_on_the_structures_mesh": -0.11, "parting_Ru1–O19_Å": 4.02, "bonded": "Ru to 3 Ru; C to 1 Ru (×2); C to 2 Ru; C to 3 Ru"}}, "at_the_top": {"bonds_to_the_slab_Å": {"Ru1–Ru(s)": [2.57, 2.71, 3.03], "C10–Ru(s)": [2.54], "C11–Ru(s)": [2.19, 2.48], "C18–Ru(s)": [2.0, 2.07, 2.51], "C20–Ru(s)": [2.03]}, "own_bonds_Å": {"Ru1–C2": 2.19, "Ru1–C5": 2.26, "C2–C5": 1.42, "C5–C6": 1.51, "C5–C10": 1.45, "C10–C11": 1.47, "C10–C14": 1.51, "C18–O19": 1.21, "Ru1–C20": 1.97, "C20–O21": 1.2, "Ru1–C22": 1.89, "C22–O23": 1.17}, "bader_charge_e": -1.01, "bader_charges_e": {"Ru1": 0.57, "C2": -0.14, "C5": -0.07, "C6": 0.02, "C10": -0.1, "C11": -0.22, "C14": -0.01, "C18": 0.56, "O19": -1.11, "C20": 0.7, "O21": -1.14, "C22": 0.87, "O23": -1.13}, "work_function_eV": {"the_layer_alone": 4.18, "with_it": 4.15}, "wavenumbers_cm-1": "77i 52 67 81 88 105 115 135 141 159 175 205 221 247 268 280 283 297 316 337 357 374 389 405 412 436 443 454 471 481 492 537 558 686 706 737 877 882 944 968 989 1013 1017 1073 1153 1200 1310 1320 1351 1356 1369 1394 1427 1441 1454 1462 1609 1675 1905 2560 2694 2896 2916 2964 2984 3039 3046 3065 3124", "to_the_nearest_spectators_Å": ["H13–N(l) 2.67", "O23–H(l) 2.68", "C20–N(l) 3.08"], "structure_Å": "Ru1 0.00 0.00 2.12; C2 0.27 -0.75 4.16; H3 -0.38 -0.29 4.91; H4 1.34 -0.65 4.35; C5 -0.26 -1.83 3.41; C6 -1.65 -2.33 3.70; H7 -2.19 -2.63 2.79; H8 -2.24 -1.57 4.22; H9 -1.58 -3.22 4.36; C10 0.59 -2.58 2.50; C11 0.11 -3.80 1.85; H12 0.91 -4.62 1.89; H13 -0.82 -4.22 2.24; C14 2.08 -2.51 2.71; H15 2.33 -3.04 3.65; H16 2.50 -1.50 2.78; H17 2.64 -3.08 1.92; C18 2.90 0.74 1.37; O19 2.74 0.68 2.57; C20 -1.96 0.12 1.90; O21 -2.84 0.34 2.68; C22 0.00 1.79 2.72; O23 -0.08 2.80 3.30; Ru(s) 1.16 -0.21 -0.16; Ru(s) -0.20 2.06 -0.09; Ru(s) -1.59 -0.19 -0.07; Ru(s) -0.14 -2.55 0.07; Ru(s) 1.15 -4.88 -0.14; Ru(s) 3.86 -0.21 -0.11; Ru(s) 2.54 2.17 -0.08; N(l) -1.56 -6.51 1.08; H(l) -0.07 5.23 2.19; N(l) -4.21 -1.85 1.17"}}, "notes": ["The two faces' tops are bound in unlike ways, so their difference includes a change of path.", "Where a top lies below the reactants or the products, the barrier is only the rise to the higher of those."], "doubts": ["Some of these results are doubtful; see the notes after them."], "notes_on_the_results": {"doubts": ["Ru(dmbd)(CO)3* has a ligand that touches its Ru only by another atom than the usual C, which is 2.61 Å away.", "Ru(dmbd)(CO)3* on the clean face has a ligand that touches its Ru only by another atom than the usual C, which is 2.70 Å away.", "In rev-vdW-DF2 1 of 4 starts of Ru(dmbd)(CO)3* on the clean face didn't stay as they were. The lowest of those became Ru(dmbd)(CO)2* + CO*, 0.15 eV above the given state, which may be short-lived."]}, "run_times": ["a search for a fragment's layers with the learned potential PET-MAD (162 atoms): 2,599 s on 16 vCPUs (AMD EPYC).", "anneals by molecular dynamics, and relaxations with a learned potential, and not DFT (112 atoms): 93 s on one shared H100.", "relaxations with a learned potential, and not DFT (112 atoms): 1 s on one shared H100.", "rev-vdW-DF2 relaxation of a slab in our DFT code, 4 runs (112 atoms): 84 to 139 s each on 16 vCPUs (AMD EPYC).", "rev-vdW-DF2 single point on a slab in our DFT code, with a search for lower electronic states, 4 runs (112 to 135 atoms): 97 to 1,168 s each on 16 vCPUs (AMD EPYC).", "a search for a fragment's poses with the learned potential PET-MAD (123 atoms): 978 s on 16 vCPUs (AMD EPYC).", "a search for a step's saddles with the learned potential PET-MAD, 2 runs (123 to 135 atoms): 1,497 to 4,061 s each on 16 vCPUs (AMD EPYC, Intel Xeon).", "a search for a fragment's poses among spectators with the learned potential PET-MAD (135 atoms): 1,203 s on 16 vCPUs (AMD EPYC).", "rev-vdW-DF2 search for a saddle and its ends in our DFT code, with the learned potential PET-MAD choosing the steps (135 atoms): 5,119 s on 16 vCPUs (Intel Xeon).", "r²SCAN+rVV10 single point on a slab in our DFT code, with a search for lower electronic states, 2 runs (112 to 135 atoms): 444 to 476 s each on 16 vCPUs (AMD EPYC).", "optB88-vdW single point on a slab in our DFT code, with a search for lower electronic states, 2 runs (112 to 135 atoms): 117 to 148 s each on 16 vCPUs (AMD EPYC).", "RPBE single point on a slab in our DFT code, with a search for lower electronic states, 2 runs (112 to 135 atoms): 122 to 189 s each on 16 vCPUs (AMD EPYC, Intel Xeon).", "rev-vdW-DF2 force constants of an adsorbate by finite differences in our DFT code, 4 runs (135 atoms): 1,245 to 1,640 s each on 16 vCPUs (AMD EPYC)."]}